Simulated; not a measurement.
{"formula": "RbAgS", "space_group": "P6_3/mmc", "property": "refractive index and optical absorption", "method": {"name": "r²SCAN+rVV10 by independent particles, moved to HSE06's gap, without excitons, local fields, phonons or spin–orbit coupling", "program": "dft", "known_error": "In our tests on 54 crystals with direct gaps over 1.2 eV, it missed the refractive index measured below the gap by 3% on average, while Abbe numbers were about a quarter too high, and absorption near the edge was often only half the measured."}, "notes": ["The onsets share the error of HSE06's gap. In our tests on 80 compounds of Cu or Ag, HSE06 missed the measured gap by 0.35 eV on average, and was usually too narrow.", "The remaining notes are on the crystal's structure and ground state.", "r²SCAN+rVV10 puts Cu's and Ag's filled d levels too high, so such a compound's gap is typically 0.6 to 1.1 eV too narrow, and can close."], "caution": "Some of these results are doubtful; see the notes after them.", "values": {"refractive_index_at_long_wavelengths": 2.29, "electronic_permittivity": 5.22, "refractive_index_at_589_nm": 2.38, "refractive_index_at_589_nm_by_polarisation": {"across c": 2.53, "along c": 2.07}, "birefringence_at_long_wavelengths": 0.421, "birefringence_at_589_nm": 0.458, "abbe_number": null, "onset_of_direct_absorption_at_1_per_μm_eV": 1.44, "onset_above_band_gap_eV": 0.01, "onset_of_direct_absorption_at_10_per_μm_eV": 2.71, "direct_absorption_at_589_nm_per_μm": 6.2, "efficiency_of_an_ideal_solar_cell_0.5_μm_thick_by_direct_absorption_percent": 32.2}, "structure": {"cell": {"a": 4.368, "c": 9.542}, "sites": [["Rb", "2a", 0, 0, 0], ["Ag", "2c", "1/3", "2/3", 0.25], ["S", "2d", "1/3", "2/3", 0.75]], "relaxed_in": "r²SCAN+rVV10", "starting_structure": "a calculated one from the Alexandria database"}, "ground_state": {"method": "r²SCAN+rVV10", "program": "dft", "energy_above_hull_meV_per_atom": 0, "magnetic_order": "none"}, "notes_on_the_results": {"notes": ["Every transition is moved up by 0.64 eV, which makes the least direct gap 1.43 eV, as in HSE06. That is also its band gap.", "The transition across r²SCAN+rVV10's least direct gap, at Γ, is allowed: its Kane energy 2|p|²/m is 3.99 eV, as a mean over polarisations (6.0 across c and 0.00 along c). That is summed over the 2 transitions within about 0.03 eV of the lowest.", "Some polarisation reaches 1 per μm at 1.43 eV, and at 3.45 eV all of them do, a spread of 2.02 eV. By axis, it is first reached at 1.43 eV across c and 3.45 eV along c.", "Up to 8 eV, the mean ε₂, smoothed by 0.1 eV, has peaks of 2.0 at 2.9 eV, 6.8 at 5.0 eV and 5.9 at 6.1 eV.", "Light of 589 nm lies above the direct gap, so the index there is the real part of a complex one, which we haven't tested and which can change fast with the wavelength. The mean index doesn't rise from 656 nm to 486, where it is 2.41 and 2.38, so it has no Abbe number.", "Sunlight (AM1.5G) offers 31.8 mA/cm² above the band gap of 1.43 eV, of which a film 500 nm thick on a mirror, with no reflection at its front, absorbs 31.0. With only the radiative loss of a perfect absorber with that gap, a film's efficiency would be 32.2%.", "Spin–orbit coupling, which is left out, narrows the band gap by 0.06 eV, and may move the onsets by as much."]}, "run_times": {"this_property": ["HSE06 single point with band energies (6 atoms, 108 k-points, bands at 1 k-point): 17 s on 16 vCPUs (Intel Xeon).", "r²SCAN+rVV10 single point with independent-particle optics (6 atoms, 256 k-points, 64 bands, k·p interpolation between the k-points): 35 s on 4 vCPUs (Intel Xeon).", "r²SCAN+rVV10 single point with independent-particle optics (6 atoms, 256 k-points, 1 k-point for the optics, 10 empty bands): 15 s on 4 vCPUs (Intel Xeon).", "Together these used 7.9 vCPU-minutes."]}}